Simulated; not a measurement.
{"formula": "La11Mg9Ni4", "space_group": "Cmmm", "property": "Bader charges", "method": {"name": "r²SCAN, with Bader's analysis of the density", "program": "our DFT code", "known_error": "In our tests on over 100 crystals, our DFT code's and VASP's mean charges of an element differed by 0.01 e in the median, and by about 0.3 e at most, in perchlorates, where our DFT code's match a calculation with all the electrons."}, "notes": ["Sites are numbered by element in the order of the structure's list, and are given only where an element's atoms differ by 0.05 e or more.", "A Bader charge is not an oxidation state: in a salt it's usually smaller, and in an alloy it also counts how the atoms share the space.", "Our own script averages the atoms' charges, and gives any maximum of the density on a bond between two like atoms of a non-metal or metalloid to those atoms.", "Electrons between the atoms, as in an electride, count as an atom's unless the density has a maximum there."], "caution": "The crystal's structure or ground state is in some doubt; see the notes after the results.", "values": {"mean_charges_e": {"La": 0.82, "Mg": -0.14, "Ni": -1.93}, "charges_of_unlike_sites_e": {"La1": 0.45, "La2": 1.08, "La3": 0.57, "La4": 1.11, "La5": 0.76, "Mg1": 0.44, "Mg2": -0.27, "Mg3": -0.16}, "mean_basin_volumes_Å3": {"La": 29.5, "Mg": 25.2, "Ni": 29.4}}, "structure": {"cell": {"a": 15.355, "b": 22.867, "c": 3.807}, "sites": [["La", "2a", 0, 0, 0], ["La", "4g", 0.3148, 0, 0], ["La", "4i", 0, 0.1555, 0], ["La", "4i", 0, 0.3727, 0], ["La", "8p", 0.246, 0.3333, 0], ["Mg", "2c", 0.5, 0, 0.5], ["Mg", "8q", 0.1025, 0.2592, 0.5], ["Mg", "8q", 0.1514, 0.0693, 0.5], ["Ni", "8q", 0.1512, 0.4003, 0.5]], "relaxed_in": "r²SCAN", "starting_structure": "a calculated one from the Alexandria database"}, "ground_state": {"method": "r²SCAN", "program": "our DFT code", "energy_above_hull_meV_per_atom": 8, "magnetic_order": "antiferromagnetic", "kind_of_order_is_decided_in_this_method": false}, "notes_on_the_results": {"notes": ["The remaining notes are on the crystal's structure and ground state.", "The magnetic order is undecided, since the lowest states are too close to rank with confidence. DFT often gives a metal weak moments that the real one lacks, so this one's may not be real."]}, "run_times": {"this_property": ["Our DFT code, r²SCAN single point with Bader charges (48 atoms, 84 k-points, spin-polarised): 23 min on 16 vCPUs (Intel Xeon)."]}}